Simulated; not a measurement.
{"formula": "PbTe", "space_group": "Fm-3m", "property": "band gap under pressure", "method": {"name": "r²SCAN+rVV10, from cells of slightly less and more volume with the shape and atoms relaxed, at 0 K", "program": "dft", "known_error": "In our tests of r²SCAN on nine mostly stiff crystals without moments, the gap's dE/d ln V was on average 1.0 eV from the measured one and its dE/dP 7 meV per GPa, though a soft crystal's error per GPa can be many times that."}, "notes": ["The remaining notes are on the crystal's structure and ground state.", "The ground state's two gaps alone don't show whether spin–orbit coupling has inverted the bands.", "Without spin–orbit coupling, the gap in r²SCAN+rVV10 of a compound of Pb, Bi or Po can be far wider than the real one, as it is in PbTe and Bi₂Te₃.", "With spin–orbit coupling a gap in r²SCAN+rVV10 is usually too narrow, unless the bands are inverted, so it needn't be nearer the real one than the gap without."], "caution": "Some of these results are doubtful; see the notes after them.", "values": {"gap_slope_with_pressure_meV_per_GPa": -48.4, "gap_slope_with_log_volume_eV": 2.17, "least_direct_gap_slope_with_log_volume_eV": 2.17, "hydrostatic_bulk_modulus_GPa": 44.9}, "measured": ["The measured bulk modulus is 39.8 GPa, at 300 K (quoted by Zhang et al., Physical Review B, 2009).", "Crystals usually soften as they warm, so a modulus that is measured at room temperature tends to lie below the true one at 0 K.", "Measured: bulk modulus 41.1 GPa (single crystal, 303.2 K, from single-crystal elastic constants).", "Measured: bulk modulus 45.6 GPa (rock salt, 0 K, ultrasonic wave velocity in single crystal).", "Measured: bulk modulus 39.76 GPa (NaCl-type, 298 K, adiabatic).", "Measured: pressure slope of the gap -70 meV/GPa."], "structure": {"cell": {"a": 6.49}, "sites": [["Pb", "4a", 0, 0, 0], ["Te", "4b", 0.5, 0.5, 0.5]], "relaxed_in": "r²SCAN+rVV10", "starting_structure": "a guess, made by putting other elements into a known structure and scaling its cell"}, "ground_state": {"method": "r²SCAN+rVV10", "program": "dft", "energy_above_hull_meV_per_atom": 0, "band_gap_eV": 1.02, "band_gap_with_spin_orbit_eV": 0.09, "magnetic_order": "none"}, "notes_on_the_results": {"notes": ["With 2% less and more volume (steps of 0.02 in ln V), and the shape and atoms relaxed, the pressure changes by +0.94 and −0.86 GPa, which is a bulk modulus of 44.9 GPa.", "The r²SCAN+rVV10 gap changes by −45 meV when squeezed and by +42 meV when stretched, so dE/d ln V is 2.17 eV and dE/dP is −48.4 meV per GPa.", "The gap stays direct, so the least direct gap has nearly the same slope.", "Spin–orbit coupling more than halves the gap in r²SCAN+rVV10, so these values, which leave it out, may be far off.", "The remaining notes are on the crystal's structure and ground state.", "The crystal's relaxation began in space group R3m with 2 atoms in the primitive cell, and ended within 0.03 Å of the higher symmetry of space group Fm-3m.", "The crystal's strongest bonds, judged by their lengths, formed layers before its relaxation, and now form a three-dimensional network."]}, "run_times": {"this_property": ["r²SCAN+rVV10 relaxation in a fixed cell, 3 runs (2 atoms, 8×8×8 k-mesh, 1 step): 5 to 6 s each on 4 vCPUs (AMD EPYC), summing to 17 s.", "r²SCAN+rVV10 single point with band energies, 3 runs (2 atoms, bands at 32 k-points): from 3 s (7×7×7 k-mesh) to 4 s (5×5×5 k-mesh) on 4 vCPUs (AMD EPYC), summing to 10 s.", "Together these used 1.8 vCPU-minutes."]}}